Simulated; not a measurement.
{"formula": "NaTe6", "space_group": "C2/c", "property": "relaxed structure and formation energy", "method": {"name": "r²SCAN+rVV10", "program": "dft"}, "notes": ["A learned potential took the relaxation's first steps, and DFT finished it. No distortion of lower symmetry was looked for, except any that an order of spins or orbitals brings, so the crystal may be unstable against one.", "The values with spin–orbit coupling rest on a further run, with no atom moved. All the others leave it out.", "The hull is built from a list of measured and predicted phases of these elements, in the same method. Most of those were relaxed by a learned potential and then loosely by DFT, which in a few left the potential's cell as it was.", "The states at the Fermi level are averaged over about 0.1 eV.", "A label such as Te1 counts that element's sites, in the structure's order.", "The formation energy is relative to bcc Na and trigonal Te.", "Our list of phases has no other structure of this formula, so none was compared."], "structure": {"cell": {"a": 11.546, "b": 7.301, "c": 12.408, "beta": 117.18}, "sites": [["Na", "4e", 0, 0.1387, 0.25], ["Te", "8f", 0.0694, 0.2024, 0.544], ["Te", "8f", 0.1966, 0.4513, 0.0955], ["Te", "8f", 0.2006, 0.4892, 0.8454]], "relaxed_in": "r²SCAN+rVV10", "before_relaxation": {"source": "a guess, made by putting other elements into another crystal's structure, and relaxing or resizing it with learned potentials", "space_group": "C2/c", "cell": {"a": 11.602, "b": 7.492, "c": 12.542, "beta": 117.24}, "sites": [["Na", "4e", 0, 0.1595, 0.25], ["Te", "8f", 0.0736, 0.2033, 0.5457], ["Te", "8f", 0.1982, 0.4615, 0.0962], ["Te", "8f", 0.2042, 0.4866, 0.8481]]}}, "values": {"formation_energy_eV_per_atom": -0.207, "energy_above_hull_meV_per_atom": 62, "cohesive_energy_eV_per_atom": 2.52, "band_gap_eV": 0.0, "states_at_fermi_level_per_eV_per_atom": 0.13, "unenhanced_sommerfeld_coefficient_mJ_per_K2_per_mol_of_atoms": 0.3, "density_g_per_cm3": 5.63, "volume_Å3_per_atom": 33.23, "magnetic_order": "none", "formation_energy_with_spin_orbit_eV_per_atom": -0.205, "band_gap_with_spin_orbit_eV": 0.0, "states_at_fermi_level_with_spin_orbit_per_eV_per_atom": 0.14, "dimensions_of_bonding": 3, "is_polar": false, "nearest_neighbours_Å": {"Te–Te": 2.83, "Na–Te": 3.39}, "neighbours": {"Na": "8 Te (6 at 3.39 to 3.42 and 2 at 3.91 Å) [4 more Te at 4.24 Å]", "Te1": "4 Te (1 at 2.83, 1 at 2.85 and 2 at 3.30 Å, the nearest two 96° apart) and 2 Na at 3.39 and 3.91 Å", "Te2": "5 Te at 2.85 to 3.39 Å and 1 Na at 3.42 Å", "Te3": "4 Te at 2.83 to 3.39 Å and 1 Na at 3.41 Å"}, "lowest_mixture_of_other_formulas": [{"formula": "NaTe3", "space_group": "P-3c1", "share_of_atoms": 0.571, "formation_energy_eV_per_atom": -0.471, "structure_is_from": "the Materials Project"}, {"formula": "Te", "share_of_atoms": 0.429}], "energy_above_that_mixture_meV_per_atom": 62}, "notes_on_the_results": {"notes": ["Through its 8 Te, Na shares edges with 2 Na.", "No moments survive from a start with parallel spins.", "Its electrons could fill whole bands, but these overlap the next by at least 1.58 eV."], "on_the_method": {"known_error": "On compounds with a large volume per atom in our tests, it missed measured formation enthalpies by 0.06 eV per atom and volumes by 1.7% on average. Its competing phases and elements may have used any of our builds. Put on one zero, their energies agreed within 0.13 meV per atom in nine of ten, but about one magnetic run in fifty ended in another state."}}, "run_times": {"relaxation_and_ground_state": ["The learned potential PET-MAD, first guess at the structure, which DFT may not use (14 atoms): 14 s on 4 vCPUs (AMD EPYC).", "r²SCAN+rVV10 single point (14 atoms, 24 k-points, spin-polarised): 46 s on 4 vCPUs (Intel Xeon).", "r²SCAN+rVV10 single point, 3 runs (14 atoms): from 12 s (75 k-points, light settings) to 22 s (196 k-points) on 16 vCPUs (Intel Xeon), summing to 48 s.", "r²SCAN+rVV10 relaxation, 2 runs (14 atoms): 29 s (96 k-points, 12 steps) and 43 s (196 k-points, 6 steps) on 16 vCPUs.", "r²SCAN+rVV10 single point with band energies (14 atoms, 120 k-points, bands at 139 k-points): 36 s on 16 vCPUs (Intel Xeon).", "r²SCAN+rVV10 single point with density of states (14 atoms, 48 k-points, 384-point k-mesh for the density of states): 24 s on 16 vCPUs (Intel Xeon).", "r²SCAN+rVV10+SOC single point with density of states (14 atoms, 48 k-points, 384-point k-mesh for the density of states): 96 s on 16 vCPUs (Intel Xeon).", "Together these used 78 vCPU-minutes."]}}